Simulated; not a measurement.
{"formula": "Ba5Nd8Mn4O21", "space_group": "I4/m", "property": "relaxed structure and formation energy", "method": {"name": "r²SCAN+U (U = 1.7 eV on Mn)", "program": "our DFT code", "known_error": "On oxides and halides with a U in our tests, it missed measured formation enthalpies by 0.03 eV per atom and volumes by 1% on average. Its competing phases and elements may have used any of our builds. Put on one zero, their energies agreed within 0.13 meV per atom in nine of ten, but about one magnetic run in fifty ended in another state."}, "notes": ["A learned potential took the relaxation's first steps, and DFT finished it. No distortion of lower symmetry was looked for, except any that an order of spins or orbitals brings, so the crystal may be unstable against one.", "The hull is built from a list of measured and predicted phases of these elements, in the same method. Most of those were relaxed by a learned potential and then loosely by DFT, which in a few left the potential's cell as it was.", "The energies of the metals with a U, and of O₂, F₂ and Cl₂, each have a shift that is fitted to measured formation enthalpies.", "A label such as Ba1 counts that element's sites, in the structure's order.", "The formation energy is relative to bcc Ba, double hcp Nd, Mn's fitted energy and O₂'s fitted energy.", "Our list of phases has no other structure of this formula, so none was compared.", "Nd is calculated as trivalent, with its 4f electrons held in the core, so their moment and levels are left out. Its PAW file is pslibrary's, regenerated with an added f projector that was set by agreement with VASP.", "Holding 4f in the core leaves false steps in formation energy from one lanthanide to the next. In our tests against measurement, and relative to La₂O₃, the sesquioxides in plain r²SCAN are bound too weakly by 0.4 eV for each Pr, 0.25 for Nd and 0.1 for Sm, and too strongly by up to 0.1 for Tb to Er and 0.2 for Tm. Gd's and Lu's, with 4f in the valence, are 0.15 and 0.2 too weak on that scale. The steps are smaller in alloys. The energy above the hull mostly cancels these steps. A frozen 4f shell overstates the lanthanides' contraction. In our r²SCAN tests against measured cells, insulators' volumes were typically 2% too large with Pr or Nd and 1 to 2% too small with Dy to Tm, against 0.5% too large with Y, La or Lu.", "Its gap is called direct or indirect in the zone of the magnetic cell, which is twice as large as the crystal's primitive cell and folds its bands.", "In our tests on oxides of divalent Mn or Ni, the gap in r²SCAN with a U was mostly too narrow, by up to 1.8 eV.", "r²SCAN+U can choose the wrong magnetic order, or give one to a crystal that really has none."], "caution": "Some of these results are doubtful; see the notes after them.", "values": {"formation_energy_eV_per_atom": -3.157, "energy_above_hull_meV_per_atom": 0, "band_gap_eV": 2.17, "gap_is_direct": true, "least_direct_gap_eV": 2.17, "density_g_per_cm3": 6.61, "volume_Å3_per_atom": 15.83, "magnetic_order_without_4f_moments": "antiferromagnetic", "kind_of_order_is_decided_in_this_method": true, "net_moment_without_4f_moments_μB_per_formula_unit": 0.0, "dimensions_of_bonding": 3, "is_polar": false, "nearest_neighbours_Å": {"Mn–O": 2.05, "Nd–O": 2.37, "Ba–O": 2.65}, "neighbours": {"Ba1": "10 O (2 at 2.95 and 8 at 3.02 Å)", "Ba2": "10 O at 2.65 to 3.31 Å", "Nd1": "7 O at 2.37 to 2.69 Å and 2 Mn at 2.98 and 3.19 Å", "Nd2": "7 O at 2.40 to 2.49 Å", "Mn": "5 O (1 at 2.05, 2 at 2.10 and 2 at 2.18 Å) and 2 Nd at 2.98 and 3.19 Å [MnO₅ square pyramid]", "O1": "4 Nd at 2.41 Å and 2 Ba at 2.95 Å", "O2": "1 Mn at 2.05 Å, 4 Ba (1 at 2.65, 1 at 2.72 and 2 at 2.96 Å) and 1 Nd at 2.69 Å", "O3 and O4": "1 Mn at 2.10 to 2.18 Å, 3 Nd at 2.37 to 2.49 Å and 2 Ba at 3.02 to 3.31 Å"}, "shortest_distances_of_other_pairs_Å": {"Ba–Mn": 3.37, "Nd–Nd": 3.41, "Ba–Nd": 3.58, "Ba–Ba": 3.97}, "lowest_mixture_of_other_formulas": [{"formula": "BaNd2O4", "space_group": "Pnma", "share_of_atoms": 0.594, "formation_energy_eV_per_atom": -3.477, "structure_is_from": "the Materials Project"}, {"formula": "BaNdMn2O5", "space_group": "P4/mmm", "share_of_atoms": 0.368, "formation_energy_eV_per_atom": -2.797, "structure_is_from": "the Materials Project"}, {"formula": "Mn", "share_of_atoms": 0.021}, {"formula": "Ba2MnO3", "space_group": "C2/c", "share_of_atoms": 0.018, "formation_energy_eV_per_atom": -2.603, "structure_is_from": "the Materials Project"}], "energy_above_that_mixture_meV_per_atom": -17}, "measured": ["Measured at an unlisted temperature: a = 14.210 Å and c = 5.858 Å (Müller-Buschbaum and Klüver, Zeitschrift für anorganische und allgemeine Chemie, 1992; COD 2002535). The relaxed volume is 1.7% larger. In the measured cell, the relaxed fractional coordinates put every atom within 0.09 Å of its measured place.", "Measured: volume 15.57 Å³/atom (diffraction)."], "structure": {"cell": {"a": 14.272, "c": 5.908}, "sites": [["Ba", "2a", 0, 0, 0], ["Ba", "8h", 0.1357, 0.469, 0], ["Nd", "8h", 0.1681, 0.7531, 0], ["Nd", "8h", 0.3562, 0.5887, 0], ["Mn", "8h", 0.0405, 0.253, 0], ["O", "2b", 0, 0, 0.5], ["O", "8h", 0.0316, 0.6229, 0], ["O", "16i", 0.0458, 0.8207, 0.2469], ["O", "16i", 0.1469, 0.2608, 0.2448]], "relaxed_in": "r²SCAN+U (U = 1.7 eV on Mn)", "before_relaxation": {"source": "a measured one from the Crystallography Open Database", "space_group": "I4/m", "cell": {"a": 14.21, "c": 5.858}, "sites": [["Ba", "2a", 0, 0, 0], ["Ba", "8h", 0.1366, 0.4688, 0], ["Nd", "8h", 0.1675, 0.7513, 0], ["Nd", "8h", 0.357, 0.5892, 0], ["Mn", "8h", 0.0419, 0.2512, 0], ["O", "2b", 0, 0, 0.5], ["O", "8h", 0.033, 0.624, 0], ["O", "16i", 0.047, 0.822, 0.237], ["O", "16i", 0.149, 0.263, 0.258]]}}, "notes_on_the_results": {"notes": ["Through its 10 O, Ba1 shares faces with 8 Nd, edges with 4 Nd and 4 Mn, and corners with 10 Ba. Through its 10 O, Ba2 shares faces with 4 Ba, 4 Nd and 3 Mn, edges with 1 Ba and 2 Nd, and corners with 4 Ba, 5 Nd and 1 Mn. Through its 7 O, Nd1 shares faces with 3 Ba and 1 Mn, edges with 2 Ba, 5 Nd and 1 Mn, and corners with 3 Ba, 2 Nd and 2 Mn. Through its 7 O, Nd2 shares faces with 3 Ba and 2 Nd, edges with 1 Ba, 3 Nd and 2 Mn, and corners with 2 Ba, 3 Nd and 2 Mn. Through its 5 O, Mn shares faces with 3 Ba and 1 Nd, edges with 1 Ba and 3 Nd, and corners with 1 Ba and 4 Nd.", "The relaxed crystal is itself among the listed phases, one from the Materials Project, and the Materials Project or the COD lists a sample in its space group.", "The lowest calculated mixture of competing phases rests on the fitted energy of Mn, with which that metal's compounds are usually off by 0.1 eV for each of its atoms, and seldom by over 0.3. Alloys and other metal-rich compounds of Mn are left out in r²SCAN+U, and one of them might lower the mixture.", "Occupations of the d shells' natural orbitals, out of 1 for each spin, with U = 1.7 eV on Mn: Mn, majority 0.99 × 3, 0.98, 0.96 and minority 0.12, 0.09, 0.06, 0.05, 0.04."]}, "run_times": {"relaxation_and_ground_state": ["The learned potential PET-OMat, first guess at the structure, which DFT may not use (38 atoms): 9 s on 4 vCPUs (Intel Xeon).", "Our DFT code, r²SCAN+U single point (38 atoms, 24 k-points, spin-polarised): 57 s on 4 vCPUs (Intel Xeon 6975P-C).", "Our DFT code, r²SCAN+U single point, 5 runs (spin-polarised): from 8 s (38 atoms, 24 k-points, light settings) to 61 s (38 atoms, 81 k-points) on 16 vCPUs, summing to 3.7 min.", "Our DFT code, r²SCAN+U single point (76 atoms, 48 k-points, spin-polarised): 7 s on one H100 GPU.", "Our DFT code, r²SCAN+U relaxation (38 atoms, 24 k-points, spin-polarised, 5 steps): 37 s on 16 vCPUs (AMD EPYC).", "Our DFT code, r²SCAN+U single point, 7 runs (spin-polarised): from 20 s (38 atoms, 24 k-points, light settings) to 1.9 min (38 atoms, 96 k-points) on 16 vCPUs (AMD EPYC), summing to 4.3 min.", "Our DFT code, r²SCAN+U single point with band energies, 2 runs (76 atoms, 48 k-points, spin-polarised): 4.1 min (bands at 52 k-points) and 4.5 min (bands at 30 k-points) on 16 vCPUs (AMD EPYC).", "Together these used 4.7 vCPU-hours and 7 s of an H100."]}}